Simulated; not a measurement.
{"formula": "Bi2NiO6", "space_group": "P4_2/mnm", "property": "core-level binding energy in X-ray photoemission", "of": {"line": "Ni 2p3/2"}, "method": {"name": "r²SCAN+U (U = 2.4 eV on Ni) without the valence electrons' spin–orbit coupling, with a core electron taken out of one atom in a supercell of 72 atoms, and the valence electrons relaxed (ΔSCF)", "program": "dft", "known_error": "We have set no line with a U against a measurement. Without one, r²SCAN's own energies in crystals with a gap were usually too high, by up to 1.3 eV for a 1s line and 3.8 for others."}, "notes": ["The spins were started in the crystal's antiferromagnetic order. The calculated moment on Ni, if it is real, would split the line into a multiplet. The hole's spin is lined up with it in the cheaper way, and only that one energy is given. Whether the hole leaves its atom in the same spin state isn't checked.", "Counted from the valence band's top, an energy tells as much of that top as of the atom's charge, and a spectrum that is counted from the Fermi level would lie higher.", "The energies are the calculation's own, with no measured line to set their scale. In the supercell, the DFT code's search for a lower state of the electrons was off. Satellites, vibrations and surfaces are left out.", "The remaining notes are on the crystal's structure and ground state.", "In our tests on oxides of divalent Mn or Ni, the gap in r²SCAN with a U was mostly too narrow, by up to 1.8 eV.", "r²SCAN+U can choose the wrong magnetic order, or give one to a crystal that really has none."], "caution": "Some of these results are doubtful; see the notes after them.", "values": {"binding_energy_from_the_valence_band_top_eV": null, "counted_from": "the valence band's top"}, "structure": {"cell": {"a": 4.83, "c": 9.727}, "sites": [["Bi", "4e", 0, 0, 0.3329], ["Ni", "2a", 0, 0, 0], ["O", "4f", 0.3012, 0.3012, 0], ["O", "8j", 0.309, 0.309, 0.3366]], "relaxed_in": "r²SCAN+U (U = 2.4 eV on Ni)", "starting_structure": "a calculated one from the Materials Project"}, "ground_state": {"method": "r²SCAN+U", "program": "dft", "energy_above_hull_meV_per_atom": 13, "magnetic_order": "antiferromagnetic"}, "notes_on_the_results": {"notes": ["The hole leaves the supercell charged, and the permittivity with which that is corrected for couldn't be calculated. So the energies are too low, by up to about 1.5 eV in a supercell of the usual size, and aren't counted as this crystal's values. The range over the sites needs no such correction.", "These are the figures that aren't counted. Ni 855.76 eV.", "The remaining notes are on the crystal's structure and ground state.", "The ground state's band edges weren't searched for again with spin–orbit coupling, so its gap with that may be too wide."]}, "run_times": {"this_property": ["r²SCAN+U single point, 2 runs (36 atoms, spin-polarised): 27 s (54 k-points) and 2.0 min (72 k-points) on 16 vCPUs (Intel Xeon).", "PBEsol+U DFPT permittivity and Born charges with their ground state (36 atoms, 72 k-points, 360-point k-mesh for the field's response in a reduced basis, spin-polarised): 15 min on 32 vCPUs (AMD EPYC).", "r²SCAN+U ΔSCF core-level binding energy from a ground state and a core-hole run (72 atoms, 3×3×3 k-mesh, spin-polarised): 8.6 min on 16 vCPUs (AMD EPYC).", "r²SCAN single point (36 atoms, 54 k-points, spin-polarised): 42 s on 16 vCPUs (AMD EPYC).", "r²SCAN ΔSCF core-level binding energy from a ground state and a core-hole run (72 atoms, 36 k-points, spin-polarised): 14 min on 16 vCPUs (AMD EPYC).", "Together these used 15 vCPU-hours."]}}